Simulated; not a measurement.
{"formula": "Sc8SbTe3", "space_group": "Pm", "property": "Mössbauer parameters", "of": {"nucleus": "121Sb"}, "method": {"name": "r²SCAN", "program": "dft", "known_error": "In our tests its isomer shifts missed 16 measured ones by 0.5 mm/s on average, and its quadrupole couplings missed 83 measured ones of various elements, three of them Sb's, by 10% in the median."}, "notes": ["The parameters are for atoms at rest. Velocities are for the γ ray of 37.13 keV. The coupling is eQVzz, for the ground level's tabulated quadrupole moment Q of −543 mb (Stone, IAEA, INDC(NDS)-0833, 2021). A site's number counts its element's sites in the structure's order.", "The hyperfine field rests on the calculated magnetic order, leaves out its orbital and dipolar parts, and isn't given as a value. At Sb in Pd₂MnSb it was 15% too large (Phys. Rev. C 13, OSTI 7362589).", "The isomer shift is against InSb, from the density at the nucleus by a straight line that is fitted to the measured shifts of 16 sites. In our tests that line put InSb itself at +0.47 mm/s, and not at zero. How well it ranks similar crystals hasn't been tested.", "Spin–orbit coupling is left out, which can move the gradients at and beside Sb and Te. In our tests it moved some heavy elements' by next to nothing, and Bi's in Bi₂Se₃ by over half.", "The gradients are those of the magnetic state, whose order, uneven filling of the orbitals or slight distortion can give a site a gradient or an asymmetry that the structure's symmetry forbids."], "caution": "The crystal's structure or ground state is in some doubt; see the notes after the results.", "values": {"sites": {"Sb1": {"isomer_shift_mm_per_s": 2.02, "quadrupole_coupling_mm_per_s": 3.46, "Vzz_1e21_V_per_m2": -7.9, "asymmetry": 0.66, "Vzz_axis": "along b", "contact_hyperfine_field_T": null}, "Sb2": {"isomer_shift_mm_per_s": 2.02, "quadrupole_coupling_mm_per_s": 3.52, "Vzz_1e21_V_per_m2": -8.03, "asymmetry": 0.55, "Vzz_axis": "along b", "contact_hyperfine_field_T": null}, "Sb3": {"isomer_shift_mm_per_s": 2.02, "quadrupole_coupling_mm_per_s": 3.52, "Vzz_1e21_V_per_m2": -8.02, "asymmetry": 0.55, "Vzz_axis": "along b", "contact_hyperfine_field_T": null}}, "mean_isomer_shift_mm_per_s": 2.02}, "structure": {"cell": {"a": 10.717, "b": 4.004, "c": 19.989, "beta": 90.02}, "sites": [["Sc", "1a", 0, 0, 0], ["Sc", "1a", 0.0045, 0, 0.5002], ["Sc", "1a", 0.1467, 0, 0.2657], ["Sc", "1a", 0.284, 0, 0.6111], ["Sc", "1a", 0.3213, 0, 0.4105], ["Sc", "1a", 0.3738, 0, 0.8054], ["Sc", "1a", 0.4122, 0, 0.1669], ["Sc", "1a", 0.5921, 0, 0.6669], ["Sc", "1a", 0.6292, 0, 0.304], ["Sc", "1a", 0.6836, 0, 0.9109], ["Sc", "1a", 0.7189, 0, 0.1113], ["Sc", "1a", 0.8576, 0, 0.7655], ["Sc", "1b", 0.0919, 0.5, 0.3802], ["Sc", "1b", 0.1299, 0.5, 0.7425], ["Sc", "1b", 0.1829, 0.5, 0.1366], ["Sc", "1b", 0.2193, 0.5, 0.9357], ["Sc", "1b", 0.3576, 0.5, 0.2814], ["Sc", "1b", 0.4999, 0.5, 0.0472], ["Sc", "1b", 0.5039, 0.5, 0.5462], ["Sc", "1b", 0.6479, 0.5, 0.7821], ["Sc", "1b", 0.7852, 0.5, 0.4358], ["Sc", "1b", 0.8202, 0.5, 0.6366], ["Sc", "1b", 0.8751, 0.5, 0.243], ["Sc", "1b", 0.9118, 0.5, 0.8802], ["Sb", "1a", 0.1075, 0, 0.8495], ["Sb", "1a", 0.8963, 0, 0.3495], ["Sb", "1b", 0.6078, 0.5, 0.1975], ["Te", "1a", 0.0262, 0, 0.6481], ["Te", "1a", 0.2853, 0, 0.038], ["Te", "1a", 0.7189, 0, 0.5379], ["Te", "1a", 0.9777, 0, 0.148], ["Te", "1b", 0.219, 0.5, 0.5093], ["Te", "1b", 0.3958, 0.5, 0.6985], ["Te", "1b", 0.4779, 0.5, 0.899], ["Te", "1b", 0.5266, 0.5, 0.3988], ["Te", "1b", 0.7856, 0.5, 0.0092]], "relaxed_in": "r²SCAN", "starting_structure": "a guess, made by putting other elements into another crystal's structure, and relaxing or resizing it with learned potentials"}, "ground_state": {"method": "r²SCAN", "program": "dft", "energy_above_hull_meV_per_atom": 0, "magnetic_order": "ferromagnetic", "kind_of_order_is_decided_in_this_method": false}, "notes_on_the_results": {"notes": ["At Sb1 the calculation gives a contact hyperfine field of −4.1 T, counted as positive along the crystal's net spin moment.", "At Sb2 the calculation gives a contact hyperfine field of −4.5 T, counted as positive along the crystal's net spin moment.", "At Sb3 the calculation gives a contact hyperfine field of −4.5 T, counted as positive along the crystal's net spin moment.", "By Löwdin's projections, Sb1's valence shell holds 1.54 s and 4.08 p electrons, of which the p orbital along the axis of Vzz holds 1.37 electrons, and the two across it 1.36 each on average; Sb2's valence shell holds 1.54 s and 4.08 p electrons, of which the p orbital along the axis of Vzz holds 1.37 electrons, and the two across it 1.36 each on average; Sb3's valence shell holds 1.54 s and 4.08 p electrons, of which the p orbital along the axis of Vzz holds 1.37 electrons, and the two across it 1.36 each on average. These counts move charge from anions to cations, so they compare only between sites with like neighbours, and to about 0.03 electron. In our tests an imbalance of under 0.2 electron followed the gradient poorly. In a few test crystals an s electron was worth about −19 mm/s of shift, and a p electron +1.", "The remaining notes are on the crystal's structure and ground state.", "The magnetic order is undecided, since the lowest states are too close to rank with confidence. DFT often gives a metal weak moments that the real one lacks, so this one's may not be real."]}, "run_times": {"this_property": ["r²SCAN single point with electric field gradients, 2 runs (36 atoms, spin-polarised): 5.1 min (72 k-points) and 8.1 min (120 k-points) on 16 vCPUs (AMD EPYC).", "r²SCAN single point (36 atoms, 108 k-points, spin-polarised): 10 min on 16 vCPUs (AMD EPYC).", "Together these used 6.2 vCPU-hours."]}}